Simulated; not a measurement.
{"formula": "LaAsO4", "space_group": "I4_1/a", "property": "point defect", "of": {"defect": "C on O's site"}, "method": {"name": "r²SCAN supercell at one k-point, searched from several starting structures in PBEsol, corrected for its size, and set against HSE06's band edges", "program": "VASP 6.6.1, with our DFT code for the band edges and the permittivity, and pydefect 0.10.1 for the correction", "known_error": "Twenty-four acceptors' levels were 0.26 eV from measured ones on average, and mostly too deep; formation energies were 0.5 eV off for Schottky and Frenkel pairs, nearly all in halides, and a like calculation of neutral oxygen vacancies was 0.8 eV off."}, "notes": ["Charges from +4 to −2 were calculated, in a supercell of 60 atoms whose images lie 10.1 Å apart. There, at one mean-value k-point, away from Γ, VASP relaxed 25 defect structures with PBEsol, and then, with r²SCAN, the best at each charge that the defect held. A relaxation stops, often at its first step in the second functional, once it is predicted to gain under 4 meV more in the first or 8 meV in the second, and that gain is counted. One that runs out of steps may have up to 50 meV left. The size correction (after Kumagai and Oba) uses a static permittivity of 12.6 to 15.5 by axis.", "The remaining notes are on the crystal's structure and ground state.", "A real form can lie above another if it is made at high pressure or temperature. DFT can also misrank two forms, as r²SCAN puts rutile above anatase, and hcp Co above bcc.", "The gap in r²SCAN is typically 20 to 30% too narrow, by our tests."], "caution": "Some of these results are doubtful; see the notes after them.", "structure": {"origin_choice": 2, "cell": {"a": 5.189, "c": 11.881}, "sites": [["La", "4a", 0, 0.25, 0.125], ["As", "4b", 0, 0.25, 0.625], ["O", "16f", 0.129, 0.0061, 0.7014]], "relaxed_in": "r²SCAN", "starting_structure": "a calculated one from the Materials Project"}, "values": {"stable_charges": null, "transition_levels": null, "formation_energy_with_fermi_level_at_valence_band_top_eV": null, "formation_energy_with_fermi_level_in_mid_gap_eV": null}, "ground_state": {"method": "r²SCAN", "program": "our DFT code", "energy_above_hull_meV_per_atom": 8, "magnetic_order": "none"}, "notes_on_the_results": {"notes": ["The band edges are HSE06's, by our DFT code, 6.3 eV apart. Aligned by the mean electrostatic potential, HSE06's valence-band top lies 0.80 eV below r²SCAN's, and its conduction-band bottom 0.52 eV above r²SCAN's, whose gap is 4.96 eV with the supercell's settings. Unless it is said below, a deep level stays put while those edges move, so its depth changes by that edge's shift.", "The defect's levels aren't settled, since at a charge of +4 the whole cell rearranged. Started from the same rearrangement, the perfect supercell gains nothing that matters in PBEsol, so the rearrangement is the defect's own, and reaches too far for this cell.", "The study goes on without counting those runs of the defect, so none of the numbers below is settled. As the Fermi level rises through the gap, the defect's charge goes from +4 to +3, then +1, then 0, then −2. (+4/+3) lies 1.10 eV above the valence-band top and 5.17 eV below the conduction-band bottom. (+3/+1) lies 3.14 eV above the valence-band top and 3.14 eV below the conduction-band bottom. It takes more than one electron at once (negative U), and there the charge +2 lies 0.13 eV higher. (+1/0) lies 3.45 eV above the valence-band top and 2.83 eV below the conduction-band bottom. (0/−2) lies 3.87 eV above the valence-band top and 2.40 eV below the conduction-band bottom. It takes more than one electron at once, but there the charge −1 lies 0.00 eV higher, so near that a negative U isn't shown.", "At a charge of −2, it has 2 As at 1.81 to 2.01 Å and 2 La at 2.55 Å, where O had 1 As at 1.70 Å and 2 La at 2.51 to 2.54 Å, and lies 0.6 Å off the site. At a charge of 0, it has 1 O at 1.24 Å, where O had 1 As at 1.70 Å and 2 La at 2.51 to 2.54 Å (of which 2 La are now 3.82 Å away and 1 As is now 1.95 Å away), and lies 2.0 Å off the site, and one As atom has moved 0.7 Å off its site. At a charge of +1, with one unpaired electron and 73% of the atoms' spin on one C, one O and one As, it has 1 O at 1.19 Å, where O had 1 As at 1.70 Å and 2 La at 2.51 to 2.54 Å (of which 2 La are now 3.77 to 3.90 Å away and 1 As is now 2.06 Å away), and lies 2.0 Å off the site, and one As atom has moved 0.9 Å off its site. At a charge of +3, with one unpaired electron and 81% of the atoms' spin on one C, one As and three O, it has 2 O at 1.23 to 1.26 Å, where O had 1 As at 1.70 Å and 2 La at 2.51 to 2.54 Å (of which 2 La are now 3.42 to 4.41 Å away and 1 As is now 2.13 Å away), and lies 2.1 Å off the site, and 2 As atoms have moved 0.9 Å off their sites. At a charge of +4, it has 2 O at 1.24 to 1.36 Å, where O had 1 As at 1.70 Å and 2 La at 2.51 to 2.54 Å (of which 2 La are now 3.37 to 3.43 Å away and 1 As is now 2.03 Å away), and lies 1.3 Å off the site, and one O atom has moved 1.9 Å towards the defect's site.", "Formation energy, not settled: 5.13 eV with the Fermi level in mid-gap (−5.39 eV at the valence-band top and 0.64 eV at the conduction-band bottom), under the conditions of growth that favour the defect most, with chemical potentials, counted from the elements at 0 K, of −0.29 eV for C and −2.29 eV for O, in equilibrium with elemental As, solid LaAsO₃ from the Materials Project and solid La₂(CO₃)₃ from our own calculations. Where the energy is below zero, the defect would form until it had moved the Fermi level.", "At a charge of +2 the defect can capture an electron from the conduction-band bottom, which frees 3.27 eV. Its luminescence isn't settled, since its levels aren't, so these numbers are only for information. The atoms then move, by 5.6 amu^½ Å in mass-weighted distance, and give 1.78 eV to phonons, so the emission peaks at 1.49 eV. Of that relaxation, 0.41 eV is the correction for the cell's size, mostly for the ions' polarisation beyond it. The motion and its forces are only those within the cell. By the forces that set off that motion, the phonons' mean energy is 80 meV, and so the Huang–Rhys factor is 22. That makes the band 0.89 eV wide at half its height in the cold, and 0.93 eV at 300 K. The two states' parabolas cross 0.31 eV up, which is the classical barrier to capture without light. Any error in HSE06's gap passes into these energies. This capture is at the level (+2/+1), 3.01 eV above the valence-band top and 3.27 eV below the conduction-band bottom. That isn't among the levels above, since the state at a charge of +2 misses being stable by 0.13 eV where it comes nearest. In that state, it has 1 O at 1.17 Å, where O had 1 As at 1.70 Å and 2 La at 2.51 to 2.54 Å (of which 2 La are now 3.08 to 3.80 Å away and 1 As is now 2.40 Å away), and lies 1.7 Å off the site, and one As atom has moved 1.1 Å off its site.", "At a charge of +4 at least one starting structure didn't settle, or rearranged the whole cell, and is left out. Much of the conduction-band bottom lies on La, whose 4f levels r²SCAN misplaces, so the defect's levels are less sure than usual.", "These further numbers aren't settled. Another state at a charge of +4 isn't counted, since the whole cell rearranged. If it is counted, then by r²SCAN's own states, at +4, +3, +2, +1, 0, −1 and −2, (+4/+3) lies 1.97 eV above the valence-band top.", "No charge more positive than +4 was calculated, though it may reach one, so a level may be missing, and the formation energy too high. At a charge of 0, +1 and +3 it has moved so far that it is really an interstitial beside a vacancy. Only the nearest neighbours are listed, so longer bonds may be left out.", "The remaining notes are on the crystal's structure and ground state.", "The crystal lies 8 meV per atom above another structure of this formula, one from the Materials Project in space group P2_1/c."]}, "run_times": {"this_property": ["Our DFT code, r²SCAN single point (12 atoms, 75 k-points): 8 s on 4 vCPUs (Intel Xeon).", "Our DFT code, HSE06 single point with band energies (12 atoms, 32 k-points, bands at 4 k-points): 36 s on 16 vCPUs (Intel Xeon).", "Our DFT code, r²SCAN single point with band energies (12 atoms, 128 k-points, bands at 4 k-points): 7 s on 4 vCPUs (Intel Xeon).", "Our DFT code, r²SCAN DFPT Γ-point phonons, permittivity and Born charges with their ground state (12 atoms, 75 k-points, further k-points of its own for the field's response): 13 s on 16 vCPUs (AMD EPYC).", "pydefect, finite-size charge corrections, 29 runs: 1 to 3 s each on 4 vCPUs, summing to 66 s.", "Its runs, timed or not, include those on the perfect crystal, and any on an element, but not those behind its hull of competing phases."]}}